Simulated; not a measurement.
{"film": "amorphous InGaZnO₄", "defect": "one H in an oxygen vacancy", "method": "Plane-wave PAW DFT in VASP 6.6.1, with the potentials In_d, Ga_d_GW, Zn, O and H, at 450 eV, in a periodic amorphous cell of about 72 metal atoms, made self-consistent at the one k-point (¼, ¼, ¼). Each run begins with a rough one in PBEsol, which in a charged cell gives a BRMIX warning, as it starts from neutral atoms. Every run is a single point at a structure that r²SCAN relaxed in our DFT code, in a cell that a learned potential had quenched. A defect's structure is a minimum from a search about one site. It needn't be the lowest there, nor its charge the stable one. The cell has one defect for about 100 O, and a uniform background cancels any charge. Its O are matched to the perfect film's by the least movement, which also names any vacant site, and a distance from the defect is from the nearest of that site and its H. r²SCAN and LAK are meta-GGAs, and HSE06 is a screened hybrid. A hyperfine coupling, as ESR or ENDOR sees it, is between the cell's one unpaired electron and a nucleus, with the atoms at rest, scalar relativity and no spin–orbit coupling. It has an isotropic (Fermi contact) part and a dipolar one, and its principal values include both. The core's polarisation is included for O, and left out for the metals. The nuclear g-factors are 5.586 for ¹H, −0.758 for ¹⁷O, 1.231 for ¹¹⁵In, 1.344 for ⁶⁹Ga and 0.350 for ⁶⁷Zn, from PySCF's table. An atom's spin is that within its own sphere, so the atoms' spins add up to less than one, and H's small sphere holds only about 37% of a neutral H atom's. The spread is the share of the atoms over which the spin lies, by the participation ratio of their spins' sizes. The pattern's standard deviation is that in field of all the ESR lines together, resolved splittings included, from the couplings of all the cell's In, Ga and H, taken as those isotopes, over all directions, at a g of 2 and in a much greater field. It isn't one line's width, and where one nucleus gives most of it, ESR may see separate lines. In, Ga and Zn count as bonded to O within 2.65, 2.35 and 2.5 Å, and to H within 2.45, 2.2 and 2.25, and H to O within 1.3.", "film's_making": "The film is modelled by 8 cubic, periodic and stoichiometric cells of 168 atoms, with no surface and no hydrogen of their own. A learned potential cooled each from a melt, at 10 K/ps from 1,900 to 700 K, at no pressure. r²SCAN relaxed the cells to zero pressure, though a cube keeps a shear stress of about 1 GPa, and aged them: it put a vacancy (neutral, and +2) or a proton at each O, or a hydride beside each metal atom, relaxed, undid that and relaxed again, and kept any form that was over 0.04 eV lower with no O–O or metal–metal bond. A wider search can still find lower ones. A sputtered or ALD film isn't made so, and its structure may differ.", "known_errors": "Such a form is almost never the stable one, and many sites have none. Of about 2,100, 99% lay over the mean of the two neighbouring charges in HSE06, and a neutral H atom by 1.7 to 3.2 eV. In eight small radicals in r²SCAN, each element's largest principal values were on average within 3% of those of PySCF with all electrons. In another, whose spin lies in a p orbital of O, r²SCAN's isotropic part there was 50% too large, and HSE06's 4%. At a Zn with spin in its d shell, the core's term that is left out can exceed the isotropic coupling. In six defects' cells in r²SCAN, four k-points moved the largest isotropic coupling by at most 3%, though in three the gap closed, so a larger cell, which wasn't tried, might not hold the electron so. LAK's and HSE06's values are at r²SCAN's structure, and would differ at their own. No second code has repeated a film.", "lab_check": "Against the largest principal values at ten nuclei, of interstitial Zn in ZnSe, H in CaF₂, muonium in MgO and the radicals ZnH, GaO and InO, HSE06's median miss was 5%, with eight within 30%, which passes our bars of 15% and three quarters. r²SCAN's was 5%, and LAK's 6%. But the only Ga and In among them, in GaO and InO, were 46 and 68% too small in HSE06, 30 and 44% in r²SCAN, and 10 and 12% in LAK. We found no measured coupling of a vacancy, or in a film.", "series": "Hyperfine couplings: single H atoms in oxygen vacancies in amorphous InGaZnO₄", "cell": {"name": "cell 3, site 119", "atoms_with_no_defect": "In24 Ga24 Zn24 O96", "side_Å": 12.92, "film's_density_g/cm³": 5.84}, "charge": "0", "hydrogen_is": "H on metal", "metals_about_the_vacant_site_in_the_perfect_film": "InGaZn2", "atoms_within_4_Å_of_the_defect_or_described_below,_by_their_numbers_in_this_cell,_xyz_in_Å": "the vacant site: -0.37 0.21 -0.16; H 167: 0.00 0.00 0.00; Zn 71: 1.05 0.48 1.25; Zn 55: 0.36 -1.38 -1.19; Ga 26: -2.78 -0.12 0.44; O 122: -2.36 1.65 0.38; In 18: 0.76 1.95 -1.77; O 152: 0.76 -0.03 -2.58; O 117: 0.20 -2.70 0.21; O 98: 1.89 1.96 -0.02; O 155: 0.17 -0.53 2.72; O 151: -2.69 -1.25 -0.93; In 14: -0.67 -2.31 2.02; O 95: 2.52 -1.50 -1.34; Ga 41: -2.57 2.31 -1.36; Zn 70: -1.94 -0.89 -2.82; O 139: 2.84 -0.58 1.56; O 161: -2.48 -1.05 2.04; O 142: -0.94 3.25 -1.42; O 145: -2.65 1.01 -2.65; Zn 49: -1.51 2.87 1.90; O 115: 1.74 2.08 2.68; Ga 30: 3.74 -0.78 -0.03; O 88: -0.83 -2.55 -2.79; In 1: -5.08 0.86 1.80; In 9: 6.17 3.58 1.26", "electrons": "one more than O²⁻, OH⁻, H⁻ and H₂ need", "spin's_spread": {"r²SCAN": 0.049, "LAK": 0.046, "HSE06": 0.041}, "atom_with_the_most_spin_in_its_sphere": {"r²SCAN": "In 1", "LAK": "In 1", "HSE06": "In 1"}, "nuclei,_which_are_any_H_and_the_atoms_with_the_most_spin_or_contact_density": [{"nucleus": "¹H of atom 167", "neighbours_(and_how_many_O_each_metal_has)": "Zn at 1.70 Å (4 O), Zn at 1.86 Å (4 O); nearest O at 2.69 and 2.71 Å", "spin_in_s,_p_and_d": {"r²SCAN": "0.002 0.000 0.000", "LAK": "0.002 0.000 0.000", "HSE06": "0.001 0.000 0.000"}, "isotropic_coupling_MHz": {"r²SCAN": 8.2, "LAK": 6.3, "HSE06": 5.0}, "principal_values_MHz": {"r²SCAN": [7.3, 7.5, 9.9], "LAK": [5.4, 5.5, 8.0], "HSE06": [4.0, 4.2, 6.7]}}, {"nucleus": "¹¹⁵In of atom 1", "neighbours": "O at 2.07, 2.16, 2.18 and 2.31 Å; nearest metal Ga at 2.85 Å", "from_the_defect_Å": 5.14, "in_the_perfect_film": "O at 2.10, 2.14, 2.16, 2.20 and 2.27 Å; nearest metal In at 3.22 Å", "moved_from_there_Å": 0.38, "spin_in_s,_p_and_d": {"r²SCAN": "0.102 0.072 0.009", "LAK": "0.110 0.081 0.006", "HSE06": "0.121 0.075 0.011"}, "isotropic_coupling_MHz": {"r²SCAN": 3184, "LAK": 3185, "HSE06": 3407}, "principal_values_MHz": {"r²SCAN": [3104, 3107, 3343], "LAK": [3096, 3100, 3360], "HSE06": [3318, 3322, 3582]}}, {"nucleus": "¹⁷O of atom 122", "neighbours_(and_how_many_O_each_metal_has)": "Ga at 1.83 Å (3 O), Ga at 1.87 Å (4 O), Zn at 2.12 Å (4 O)", "from_the_defect_Å": 2.51, "in_the_perfect_film": "Ga at 1.86 Å (4 O), Ga at 1.90 Å (4 O), In at 2.16 Å (5 O)", "moved_from_there_Å": 0.83, "spin_in_s,_p_and_d": {"r²SCAN": "0.007 0.084 0.000", "LAK": "0.007 0.087 0.000", "HSE06": "0.007 0.079 0.000"}, "isotropic_coupling_MHz": {"r²SCAN": -61.3, "LAK": -66.5, "HSE06": -60.3}, "principal_values_MHz": {"r²SCAN": [-44.1, -44.8, -94.9], "LAK": [-49.8, -50.5, -99.0], "HSE06": [-43.6, -44.3, -93.1]}}, {"nucleus": "⁶⁹Ga of atom 26", "neighbours": "O at 1.77, 1.83 and 1.88 Å; nearest metal In at 2.85 Å", "from_the_defect_Å": 2.5, "in_the_perfect_film": "O at 1.79, 1.86, 1.86 and 1.90 Å; nearest metal Ga at 2.95 Å", "moved_from_there_Å": 0.69, "spin_in_s,_p_and_d": {"r²SCAN": "0.022 0.046 0.018", "LAK": "0.022 0.047 0.018", "HSE06": "0.023 0.050 0.019"}, "isotropic_coupling_MHz": {"r²SCAN": 402, "LAK": 392, "HSE06": 405}, "principal_values_MHz": {"r²SCAN": [361, 365, 481], "LAK": [346, 349, 480], "HSE06": [362, 365, 487]}}, {"nucleus": "¹⁷O of atom 161", "neighbours_(and_how_many_O_each_metal_has)": "Ga at 1.88 Å (3 O), Zn at 1.97 Å (4 O), Zn at 2.03 Å (5 O), In at 2.20 Å (5 O)", "from_the_defect_Å": 3.29, "in_the_perfect_film": "Ga at 1.90 Å (4 O), Zn at 1.96 Å (4 O), Zn at 2.03 Å (5 O), In at 2.23 Å (5 O)", "moved_from_there_Å": 0.15, "spin_in_s,_p_and_d": {"r²SCAN": "0.006 0.049 0.000", "LAK": "0.006 0.052 0.000", "HSE06": "0.007 0.047 0.000"}, "isotropic_coupling_MHz": {"r²SCAN": -55.8, "LAK": -58.2, "HSE06": -56.8}, "principal_values_MHz": {"r²SCAN": [-45.8, -46.0, -75.7], "LAK": [-48.2, -48.6, -77.9], "HSE06": [-46.8, -46.9, -76.7]}}, {"nucleus": "¹¹⁵In of atom 14", "neighbours": "O at 2.05, 2.08, 2.13, 2.15 and 2.20 Å; nearest metal Zn at 2.98 Å", "from_the_defect_Å": 3.14, "in_the_perfect_film": "O at 2.05, 2.09, 2.12, 2.12 and 2.23 Å; nearest metal Zn at 2.97 Å", "moved_from_there_Å": 0.06, "spin_in_s,_p_and_d": {"r²SCAN": "0.002 0.002 0.002", "LAK": "0.001 0.002 0.001", "HSE06": "0.002 0.002 0.001"}, "isotropic_coupling_MHz": {"r²SCAN": 48.4, "LAK": 41.7, "HSE06": 40.3}, "principal_values_MHz": {"r²SCAN": [44.8, 45.4, 55.1], "LAK": [37.9, 38.4, 48.7], "HSE06": [36.8, 37.1, 47.0]}}, {"nucleus": "¹¹⁵In of atom 9", "neighbours": "O at 2.04, 2.06, 2.13, 2.19 and 2.20 Å; nearest metal Ga at 2.85 Å", "from_the_defect_Å": 7.24, "in_the_perfect_film": "O at 2.05, 2.06, 2.11, 2.19 and 2.19 Å; nearest metal Ga at 2.84 Å", "moved_from_there_Å": 0.08, "spin_in_s,_p_and_d": {"r²SCAN": "0.002 0.001 0.001", "LAK": "0.002 0.001 0.001", "HSE06": "0.002 0.000 0.001"}, "isotropic_coupling_MHz": {"r²SCAN": 66.9, "LAK": 50.8, "HSE06": 52.6}, "principal_values_MHz": {"r²SCAN": [65.5, 66.1, 69.0], "LAK": [49.3, 49.9, 53.2], "HSE06": [51.3, 51.8, 54.7]}}], "ESR_pattern's_standard_deviation_mT": {"whole": {"r²SCAN": 327.5, "LAK": 327.6, "HSE06": 350.4}, "without_the_nucleus_that_adds_most": {"r²SCAN": 19.5, "LAK": 17.8, "HSE06": 18.4}}, "run_times": ["r²SCAN single point with spin, and hyperfine couplings, in VASP (168 atoms): 2,715 s on 16 vCPUs (AMD EPYC).", "LAK single point with spin, and hyperfine couplings, in VASP (168 atoms): 1,894 s on 16 vCPUs (AMD EPYC).", "HSE06 single point with spin, and hyperfine couplings, in VASP (168 atoms): 3,164 s on 32 vCPUs (AMD EPYC)."]}